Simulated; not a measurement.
{"formula": "SrGaAlSe4", "space_group": "P4/nbm", "property": "vacancy", "of": {"defect": "Al vacancy", "charge": 0}, "method": {"name": "r²SCAN+rVV10 supercell, relaxed in a fixed cell", "program": "dft", "known_error": "In 25 pure metals the vacancy's energy was 0.3 eV from the measured one on average and up to 1.1 eV off, and five vacancies other than O's in compounds with a gap were 0.2 to 1.1 eV too low; no alloy or metallic compound was checked, and of magnetic compounds only two oxides, whose O vacancies were 0.3 and 0.9 eV too high."}, "notes": ["It is in a supercell of 84 atoms that repeats every 10.9 Å.", "In the compound the chemical potential of Al is at most its element's, and wherever it is lower, the vacancy costs less by as much.", "Only the neutral defect was calculated, though in a crystal with a gap a charged one may cost less.", "The remaining notes are on the crystal's structure and ground state.", "The gap in r²SCAN+rVV10 is typically 20 to 30% too narrow, by our tests."], "values": {"formation_energy_with_its_atom_put_in_its_element_eV": 5.09, "the_same_with_no_atom_moved_eV": 5.46, "element_as": "fcc Al (space group Fm-3m)", "change_of_net_moment_muB": 1.0}, "structure": {"origin_choice": 2, "cell": {"a": 7.733, "c": 6.201}, "sites": [["Sr", "2a", 0.25, 0.25, 0], ["Ga", "2d", 0.75, 0.25, 0.5], ["Al", "2c", 0.75, 0.25, 0], ["Se", "8m", 0.0814, 0.9186, 0.2468]], "relaxed_in": "r²SCAN+rVV10", "starting_structure": "a calculated one, made by putting other elements into a structure from the Materials Project or the Crystallography Open Database and relaxing it with the learned potential PET-OMat"}, "ground_state": {"method": "r²SCAN+rVV10", "program": "dft", "energy_above_hull_meV_per_atom": 8, "magnetic_order": "none"}, "notes_on_the_results": {"notes": ["Relaxing moves the nearest atoms: 4 Se by between 0.65 Å inwards and 0.11 Å outwards. The only distance that shortens by 0.4 Å or more, to under 3.6 Å, is Se–Se, from 3.69 to 2.45 Å.", "The crystal's gap in r²SCAN+rVV10 is 2.26 eV, and the vacancy leaves 1.0 electrons in it, about 0.4 eV above the valence band, and 1.0 empty states in it, about 0.9 eV above the valence band. Further empty levels lie down to about 0.3 eV under the conduction band, and further filled levels lie up to about 0.1 eV above the valence band.", "A learned potential (PET-OMat) gave DFT its first guess. It also pushed the atoms around this vacancy to look for other minima, and the lowest that it reached in that way led DFT to a higher form. Three further starting structures for DFT had a new bond between two of the vacancy's anions, or one anion moved into the empty site. One of the first kind gave the lowest form. Also relaxed: the same site from a pushed guess, 0.09 eV higher (its largest move is Se's 0.82 Å, its shortest new contact is Se–Se at 2.43 Å and its highest filled level lies about 0.4 eV above the valence band); the same site from its first guess, 0.26 eV higher (its largest move is Se's 0.12 Å)."]}, "run_times": {"this_property": ["The learned potential PET-OMat, relaxations of a supercell with a vacancy (83 atoms, 1 defect position): 38 s on 16 vCPUs (AMD EPYC).", "r²SCAN+rVV10 relaxation in a fixed cell, 11 runs (4 k-points): from 37 s (83 atoms, 5 steps) to 2.0 min (83 atoms, 12 steps) on 16 vCPUs (AMD EPYC), summing to 13 min.", "r²SCAN+rVV10 single point, 16 runs (83 atoms, spin-polarised): from 41 s (4 k-points) to 1.8 min (8 k-points) on 16 vCPUs (AMD EPYC), summing to 16 min.", "r²SCAN+rVV10 single point, 2 runs (14 atoms): 10 s (24 k-points) and 15 s (48 k-points) on 4 vCPUs (AMD EPYC).", "Together these used 7.8 vCPU-hours.", "Its runs, timed or not, include those on the perfect crystal, but not any shared ones behind its element's energy."]}}